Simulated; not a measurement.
{"formula": "SnGe2Se2S", "space_group": "Cmc2_1", "property": "Mössbauer parameters", "of": {"nucleus": "119Sn"}, "method": {"name": "r²SCAN+rVV10", "program": "dft", "known_error": "In our tests its isomer shifts missed 27 measured ones by 0.12 mm/s on average, and its splittings were typically a quarter off, and too large for tin(II)."}, "notes": ["The parameters are for atoms at rest. Velocities are for the γ ray of 23.87 keV. The splitting has the sign of eQVzz, for the excited level's tabulated quadrupole moment Q of −132 mb (Stone, IAEA, INDC(NDS)-0833, 2021).", "The isomer shift is against CaSnO₃ or SnO₂, from the density at the nucleus by a straight line that is fitted to the measured shifts of 27 sites. How well it ranks similar crystals hasn't been tested.", "Spin–orbit coupling is left out, which can move the gradients at and beside Sn. In our tests it moved some heavy elements' by next to nothing, and Bi's in Bi₂Se₃ by over half.", "The remaining notes are on the crystal's structure and ground state.", "The gap in r²SCAN+rVV10 is typically 20 to 30% too narrow, by our tests."], "values": {"sites": {"Sn": {"isomer_shift_mm_per_s": 3.29, "quadrupole_splitting_mm_per_s": -0.99, "Vzz_1e21_V_per_m2": 11.4, "asymmetry": 0.51, "Vzz_axis": "at 44° to its shortest bond (to S)"}}}, "structure": {"cell": {"a": 15.161, "b": 8.635, "c": 5.853}, "sites": [["Sn", "4a", 0, 0.183, 0], ["Ge", "8b", 0.1485, 0.3527, 0.4822], ["Se", "8b", 0.1471, 0.3581, 0.9208], ["S", "4a", 0, 0.2635, 0.4327]], "relaxed_in": "r²SCAN+rVV10", "starting_structure": "a calculated one from the Alexandria database"}, "ground_state": {"method": "r²SCAN+rVV10", "program": "dft", "energy_above_hull_meV_per_atom": 173, "magnetic_order": "none"}, "notes_on_the_results": {"notes": ["By Löwdin's projections, Sn's valence shell holds 1.82 s and 1.78 p electrons, of which the p orbital along the axis of Vzz holds 0.50 electrons, and the two across it 0.64 each on average. These counts move charge from anions to cations, so they compare only between sites with like neighbours, and to about 0.03 electron. In our tests an imbalance of under 0.2 electron followed the gradient poorly. In a few test crystals an s electron was worth about +3.6 mm/s of shift, and a p electron −0.4."]}, "run_times": {"this_property": ["r²SCAN+rVV10 single point with electric field gradients (12 atoms, 120 k-points): 42 s on 4 vCPUs (AMD EPYC).", "r²SCAN+rVV10 single point (12 atoms, 120 k-points): 52 s on 4 vCPUs (AMD EPYC).", "Together these used 6.3 vCPU-minutes."]}}